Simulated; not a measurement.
{"formula": "FeN", "space_group": "P6_3/mmc", "property": "electric field gradients and quadrupole couplings", "method": {"name": "r²SCAN", "program": "dft", "known_error": "In our tests on 74 crystals, none a known magnet or with a U, 83 quadrupole couplings lay typically 10% from the measured ones, but small ones can be far off, and in four salts with nearly degenerate d orbitals Fe's Mössbauer splittings were mostly 1.6 to 3 times too large."}, "notes": ["The gradients are for atoms at rest. Vzz is the tensor's principal value of largest size. A coupling is the size of eQVzz/h, for the isotope's tabulated quadrupole moment Q (Stone, IAEA, INDC(NDS)-0833, 2021).", "The gradients are those of the magnetic state, whose order, uneven filling of the orbitals or slight distortion can give a site a gradient or an asymmetry that the structure's symmetry forbids. Where it makes a site's atoms differ, the largest is given. An NQR line leaves out the hyperfine field of that order, which would split it.", "The remaining notes are on the crystal's structure and ground state.", "A real form can lie above another if it is made at high pressure or temperature. DFT can also misrank two forms, as r²SCAN puts rutile above anatase, and hcp Co above bcc.", "r²SCAN can give a metal moments that are too large, or that the real one lacks, and can choose the wrong order."], "caution": "Some of these results are doubtful; see the notes after them.", "structure": {"cell": {"a": 2.819, "c": 5.039}, "sites": [["Fe", "2a", 0, 0, 0], ["N", "2c", "1/3", "2/3", 0.25]], "relaxed_in": "r²SCAN", "starting_structure": "a calculated one from the Materials Project"}, "values": {"sites": {"Fe": {"Vzz_1e21_V_per_m2": -0.53, "asymmetry": 0.0}, "N": {"Vzz_1e21_V_per_m2": 1.0, "asymmetry": 0.0, "Vzz_axis": "along c", "isotope": "14N", "quadrupole_coupling_size_MHz": 0.494, "highest_NQR_line_MHz": 0.37}}}, "ground_state": {"method": "r²SCAN", "program": "dft", "energy_above_hull_meV_per_atom": 172, "magnetic_order": "antiferromagnetic"}, "notes_on_the_results": {"notes": ["By Löwdin's projections, N's p orbital along the axis of Vzz holds 1.45 electrons, and the two across it 1.46 each on average. These counts move charge from anions to cations, so they compare only between sites with like neighbours, and to about 0.03 electron. In our tests an imbalance of under 0.2 electron followed the gradient poorly.", "At Fe, a coarser mesh of k-points may change the gradient by up to a quarter, or by 0.04 × 10²¹ V/m² where it is small.", "The remaining notes are on the crystal's structure and ground state.", "The crystal lies 172 meV per atom above another structure of this formula, a measured one (COD 1535284) in space group F-43m."]}, "run_times": {"this_property": ["r²SCAN single point with electric field gradients, 2 runs (4 atoms, spin-polarised): 26 s (13,456 k-points) and 48 s (35,200 k-points) on 16 vCPUs (AMD EPYC).", "r²SCAN single point (4 atoms, 6,877 k-points, spin-polarised): 20 s on 16 vCPUs (AMD EPYC).", "Together these used 25 vCPU-minutes."]}}